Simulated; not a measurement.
{"formula": "ZnMnGe2O6", "space_group": "P2_1/c", "property": "electric field gradients and quadrupole couplings", "method": {"name": "r²SCAN+U (U = 1.7 eV on Mn)", "program": "dft", "known_error": "In our tests on 74 crystals, none a known magnet or with a U, 83 quadrupole couplings lay typically 10% from the measured ones, but small ones can be far off, and in four salts with nearly degenerate d orbitals Fe's Mössbauer splittings were mostly 1.6 to 3 times too large."}, "notes": ["The gradients are for atoms at rest. Vzz is the tensor's principal value of largest size. A coupling is the size of eQVzz/h, for the isotope's tabulated quadrupole moment Q (Stone, IAEA, INDC(NDS)-0833, 2021). A site's number counts its element's sites in the structure's order.", "The gradients are those of the magnetic state, whose order, uneven filling of the orbitals or slight distortion can give a site a gradient or an asymmetry that the structure's symmetry forbids. Where it makes a site's atoms differ, the largest is given. An NQR line leaves out the hyperfine field of that order, which would split it.", "The remaining notes are on the crystal's structure and ground state.", "In our tests on oxides of divalent Mn or Ni, the gap in r²SCAN with a U was mostly too narrow, by up to 1.8 eV.", "r²SCAN+U can choose the wrong magnetic order, or give one to a crystal that really has none."], "caution": "Some of these results are doubtful; see the notes after them.", "values": {"sites": {"Zn": {"Vzz_1e21_V_per_m2": -8.98, "asymmetry": 0.28, "isotope": "67Zn", "quadrupole_coupling_size_MHz": 26.5, "highest_NQR_line_MHz": 7.83}, "Mn": {"Vzz_1e21_V_per_m2": 2.01, "asymmetry": 0.8, "Vzz_axis": "at 53° to its shortest bond (to O)", "isotope": "55Mn", "quadrupole_coupling_size_MHz": 16.1, "highest_NQR_line_MHz": 4.4}, "Ge1": {"Vzz_1e21_V_per_m2": -7.39, "asymmetry": 0.13, "isotope": "73Ge", "quadrupole_coupling_size_MHz": 35.0, "highest_NQR_line_MHz": 5.83}, "Ge2": {"Vzz_1e21_V_per_m2": -6.46, "asymmetry": 0.65, "isotope": "73Ge", "quadrupole_coupling_size_MHz": 30.6, "highest_NQR_line_MHz": 4.92}, "O1": {"Vzz_1e21_V_per_m2": 11.6, "asymmetry": 0.87, "isotope": "17O", "quadrupole_coupling_size_MHz": 7.15, "highest_NQR_line_MHz": 1.93}, "O2": {"Vzz_1e21_V_per_m2": 8.53, "asymmetry": 0.2, "isotope": "17O", "quadrupole_coupling_size_MHz": 5.28, "highest_NQR_line_MHz": 1.57}, "O3": {"Vzz_1e21_V_per_m2": 9.96, "asymmetry": 0.72, "isotope": "17O", "quadrupole_coupling_size_MHz": 6.17, "highest_NQR_line_MHz": 1.71}, "O4": {"Vzz_1e21_V_per_m2": 9.08, "asymmetry": 0.07, "isotope": "17O", "quadrupole_coupling_size_MHz": 5.62, "highest_NQR_line_MHz": 1.68}, "O5": {"Vzz_1e21_V_per_m2": 8.99, "asymmetry": 0.8, "isotope": "17O", "quadrupole_coupling_size_MHz": 5.56, "highest_NQR_line_MHz": 1.52}, "O6": {"Vzz_1e21_V_per_m2": 10.4, "asymmetry": 0.82, "isotope": "17O", "quadrupole_coupling_size_MHz": 6.44, "highest_NQR_line_MHz": 1.75}}}, "structure": {"cell": {"a": 9.685, "b": 9.398, "c": 5.49, "beta": 102.55}, "sites": [["Zn", "4e", 0.2474, -0.0061, 0.4672], ["Mn", "4e", 0.2464, 0.6502, 0.472], ["Ge", "4e", 0.0594, 0.166, 0.8067], ["Ge", "4e", 0.4498, 0.1612, 0.2588], ["O", "4e", 0.1091, 0.187, 0.1381], ["O", "4e", 0.1261, 0.6625, 0.7622], ["O", "4e", 0.1436, 0.0163, 0.7284], ["O", "4e", 0.3662, 0.6653, 0.1861], ["O", "4e", 0.3724, 0.5057, 0.7268], ["O", "4e", 0.3787, 0.2228, 0.5112]], "relaxed_in": "r²SCAN+U (U = 1.7 eV on Mn)", "starting_structure": "a calculated one from the Materials Project"}, "ground_state": {"method": "r²SCAN+U", "program": "dft", "energy_above_hull_meV_per_atom": 22, "magnetic_order": "antiferromagnetic"}, "notes_on_the_results": {"notes": ["By Löwdin's projections, Mn's d orbitals hold 5.21 electrons, and dxy + dx²−y² − (dxz + dyz)/2 − dz² is +0.01, with z along the axis of Vzz. These counts move charge from anions to cations, so they compare only between sites with like neighbours, and to about 0.03 electron. A positive imbalance makes Vzz more positive, but uneven p orbitals, which aren't counted, often outweigh it.", "Where the asymmetry is near 1, Vzz's sign and axis say little."]}, "run_times": {"this_property": ["r²SCAN+U single point with electric field gradients (40 atoms, 84 k-points, spin-polarised): 2.5 min on 16 vCPUs (Intel Xeon).", "r²SCAN+U single point (40 atoms, 84 k-points, spin-polarised): 3.9 min on 16 vCPUs (Intel Xeon).", "Together these used 1.7 vCPU-hours."]}}